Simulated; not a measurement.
{"formula": "CsUNb2O8", "space_group": "P-3m1", "property": "magnetic ground state among collinear orders", "method": {"name": "r²SCAN+U (U = 1 eV on uranium)", "program": "dft", "known_error": "On oxides and halides of Ce and uranium we have tested it on only two measured magnets, which are too few to give its error."}, "notes": ["The moments are spins alone, and a site's is that within a sphere whose radius is about 0.4 of its atom's shortest bond.", "The values with spin–orbit coupling rest on a further run, with no atom moved and the spins started along c. All the others leave it out. A small change in an actinide's spin doesn't show that the coupling matters little.", "The moments on uranium are the spins alone, without the orbital moment, which opposes the spin and is usually as large or larger. The real moments on uranium, and their order, may be quite different, or they may vanish.", "In our tests on UO₂, CeO₂ and CeF₃, the gap in r²SCAN+U was about 1 to 3 eV too narrow (against the measured gaps in Chen and Kaltsoyannis, J. Phys. Chem. C 126, 11426, 2022; Lukens et al., Chemical Science, 2023; and Itoh et al., Journal of Luminescence, 2009).", "With spin–orbit coupling a gap in r²SCAN+U is usually too narrow, so it needn't be nearer the real one than the gap without."], "caution": "Some of these results are doubtful; see the notes after them.", "values": {"magnetic_order": "ferromagnetic", "kind_of_order_is_decided_in_this_method": false, "net_moment_μB_per_formula_unit": 1.0, "magnetisation_T": 0.044, "site_moments_μB": {"U": 0.9}, "with_spin_orbit": {"sizes_of_spin_moments_μB": {"U": 0.83}, "net_spin_moment_μB_per_formula_unit": 0.94}, "without_it_on_the_same_k_points": {"sizes_of_spin_moments_μB": {"U": 0.9}, "net_spin_moment_μB_per_formula_unit": 1.0}, "list_of_orders": [{"order": "spins opposed in none of the U–U pairs at 6.08 Å and all at 8.20 Å", "energy_meV_per_magnetic_atom": 0.0}, {"order": "parallel spins", "energy_meV_per_magnetic_atom": 0}, {"order": "spins opposed in 2/3 of the U–U pairs at 6.08 Å and all at 8.20 Å", "energy_meV_per_magnetic_atom": 0.1}, {"order": "spins opposed in 2/3 of the U–U pairs at 6.08 Å and none at 8.20 Å", "energy_meV_per_magnetic_atom": 0.1}]}, "structure": {"cell": {"a": 6.084, "c": 8.203}, "sites": [["Cs", "1a", 0, 0, 0], ["U", "1b", 0, 0, 0.5], ["Nb", "2d", "1/3", "2/3", 0.2714], ["O", "2d", "1/3", "2/3", 0.0589], ["O", "6i", 0.1634, 0.8366, 0.3442]], "relaxed_in": "r²SCAN+U (U = 1 eV on uranium)", "starting_structure": "a calculated one from the Alexandria database"}, "ground_state": {"method": "r²SCAN+U", "program": "dft", "energy_above_hull_meV_per_atom": 99}, "notes_on_the_results": {"notes": ["By their coarse meshes of k-points, the list's energies can be several meV off.", "The lowest orders that were compared lie within 1 meV per magnetic atom of each other, so in this method the crystal would order only below about 10 K, if at all, unless other pairs of spins couple more strongly.", "The magnetic order is undecided, since the lowest states are too close to rank with confidence. One of them has opposed spins and no net moment, and the values are for another.", "This is the lowest state found from five collinear starts. The list's distances and energies, per U, are from rougher runs with fewer k-points, on the structure relaxed from parallel spins. With the full k-points, and relaxed only where that promised a gain, the best other state lies within 0.1 meV per U of it. In the rougher runs, an opposed order at +0.1 meV per U has a gap in r²SCAN+U that is 0.12 eV wider than parallel spins'. The list leaves out the state without moments, which lies at +896.", "The electrons with a U may settle in several states, and this is the lowest that a search found in this cell."]}}